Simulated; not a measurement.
{"formula": "Ba2Pd6SnAs", "space_group": "R-3m", "property": "relaxed structure and formation energy", "method": {"name": "r²SCAN", "program": "dft", "known_error": "On alloys and other crystals with few anions or none in our tests, it missed measured formation enthalpies by 0.05 eV per atom and volumes by 1.5% on average. Its competing phases and elements may have used any of our builds. Put on one zero, their energies agreed within 0.13 meV per atom in nine of ten, but about one magnetic run in fifty ended in another state."}, "notes": ["A learned potential took the relaxation's first steps, and DFT finished it. No distortion of lower symmetry was looked for, except any that an order of spins or orbitals brings, so the crystal may be unstable against one.", "The values with spin–orbit coupling rest on a further run, with no atom moved. All the others leave it out.", "The hull is built from a list of measured and predicted phases of these elements, in the same method. Most of those were relaxed by a learned potential and then loosely by DFT, which in a few left the potential's cell as it was.", "In our tests the cohesive energies of 22 transition metals missed by 0.4 eV per atom on average, and a compound carries its elements' errors in proportion.", "The states at the Fermi level are averaged over about 0.1 eV.", "Our list of phases has no other structure of this formula, so none was compared.", "r²SCAN puts grey tin, the reference for Sn, about 0.1 eV per atom too far below white tin, the metal (against the real difference in Mehl et al., arXiv:2010.07168). So a metal's formation energy can be about 0.1 eV too high for each Sn atom, as our fit to measured intermetallics also finds, with a wide scatter. That changes its energy above the hull only where elemental Sn is a competing phase."], "values": {"formation_energy_eV_per_atom": -0.685, "energy_above_hull_meV_per_atom": 33, "cohesive_energy_eV_per_atom": 4.17, "band_gap_eV": 0.0, "states_at_fermi_level_per_eV_per_atom": 0.43, "unenhanced_sommerfeld_coefficient_mJ_per_K2_per_mol_of_atoms": 1.01, "density_g_per_cm3": 7.99, "volume_Å3_per_atom": 22.99, "magnetic_order": "none", "formation_energy_with_spin_orbit_eV_per_atom": -0.681, "band_gap_with_spin_orbit_eV": 0.0, "states_at_fermi_level_with_spin_orbit_per_eV_per_atom": 0.41, "dimensions_of_bonding": 3, "is_polar": false, "nearest_neighbours_Å": {"Pd–As": 2.44, "Pd–Sn": 2.62, "Ba–Pd": 3.31}, "neighbours": {"Ba": "12 Pd (3 at 3.31, 6 at 3.59 and 3 at 3.73 Å), 1 As at 3.80 Å, 3 Sn at 3.99 Å and 3 Ba at 4.27 Å [3 more As at 4.39 Å]", "Pd": "1 As at 2.44 Å, 1 Sn at 2.62 Å, 4 Pd (2 at 2.78 and 2 at 2.85 Å) and 4 Ba (1 at 3.31, 2 at 3.59 and 1 at 3.73 Å)", "Sn": "6 Pd at 2.62 Å and 6 Ba at 3.99 Å [icosahedron]", "As": "6 Pd at 2.44 Å and 2 Ba at 3.80 Å"}, "lowest_mixture_of_other_formulas": [{"formula": "BaPd3As", "space_group": "I4_1md", "share_of_atoms": 0.5, "formation_energy_eV_per_atom": -0.769, "structure_is_by_analogy": true}, {"formula": "BaPd2Sn", "space_group": "Pmmn", "share_of_atoms": 0.267, "formation_energy_eV_per_atom": -0.755, "structure_is_from": "Alexandria"}, {"formula": "Pd3Sn", "space_group": "Pm-3m", "share_of_atoms": 0.133, "formation_energy_eV_per_atom": -0.5, "structure_is_from": "the Materials Project"}, {"formula": "BaPd2", "space_group": "Fd-3m", "share_of_atoms": 0.1, "formation_energy_eV_per_atom": -0.648, "structure_is_from": "the Materials Project"}], "energy_above_that_mixture_meV_per_atom": 33}, "structure": {"cell": {"a": 6.74, "c": 17.533}, "sites": [["Ba", "6c", 0, 0, 0.2831], ["Pd", "18h", 0.1377, 0.8623, 0.1181], ["Sn", "3a", 0, 0, 0], ["As", "3b", 0, 0, 0.5]], "relaxed_in": "r²SCAN", "before_relaxation": {"source": "a calculated one from the Alexandria database", "space_group": "R-3m", "cell": {"a": 6.786, "c": 17.817}, "sites": [["Ba", "6c", 0, 0, 0.2822], ["Pd", "18h", 0.1383, 0.8617, 0.1173], ["Sn", "3a", 0, 0, 0], ["As", "3b", 0, 0, 0.5]]}}, "notes_on_the_results": {"notes": ["The formation energy is relative to bcc Ba, fcc Pd (ferromagnetic in r²SCAN, unlike the real metal; the moments lower that metal by about 10 meV per Pd atom), grey Sn and black As (not its usual form).", "No lower state came from starting with parallel spins."]}, "run_times": {"relaxation_and_ground_state": ["The learned potential PET-MAD, first guess at the structure, which DFT may not use (10 atoms): 9 s on 4 vCPUs (AMD EPYC).", "r²SCAN single point, 5 runs (10 atoms): from 10 s (50 k-points, spin-polarised) to 20 s (432 k-points) on 4 vCPUs (AMD EPYC), summing to 70 s.", "r²SCAN relaxation (10 atoms, 6×6×6 k-mesh, 5 steps): 12 s on 16 vCPUs (AMD EPYC).", "r²SCAN single point with band energies (10 atoms, 6×6×6 k-mesh, bands at 111 k-points): 13 s on 16 vCPUs (AMD EPYC).", "r²SCAN single point with density of states (10 atoms, 108 k-points, 864-point k-mesh for the density of states): 13 s on 16 vCPUs (AMD EPYC).", "r²SCAN+SOC single point with density of states (10 atoms, 108 k-points, 864-point k-mesh for the density of states): 34 s on 16 vCPUs (AMD EPYC).", "Together these used 24 vCPU-minutes."]}}